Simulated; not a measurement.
{"formula": "CuSbSe2", "space_group": "Pnma", "property": "large polarons", "method": {"name": "r²SCAN+rVV10, by Fröhlich's model and Feynman's solution of it, from the band masses, the Born charges and the vibrations at Γ, with the response to a field in r²SCAN", "program": "dft", "known_error": "In our tests on six simple semiconductors and halides, the electrons' coupling lay within 20% of the value that follows from measurements in five (listed by Devreese, arXiv:cond-mat/0004497) and was half of it in CuCl (whose measured phonon we took from memory), and holes, edges of d or f bands and compounds of Pb, Bi or Po weren't tested."}, "notes": ["Spin–orbit coupling is left out. Where an edge is made of the levels of Sb or Se, other than s levels, it can change that carrier's mass severalfold, and the other values change with the mass.", "Masses are in electron masses, at the polar phonons' energy from each band edge, and α is the Fröhlich coupling. The model leaves out short-range forces, which can trap a carrier whatever its α.", "Here k is in the reciprocal vectors of the cell that is given.", "The remaining notes are on the crystal's structure and ground state.", "r²SCAN+rVV10 puts Cu's and Ag's filled d levels too high, so such a compound's gap is typically 0.6 to 1.1 eV too narrow, and can close."], "caution": "Some of these results are doubtful; see the notes after them.", "values": {"electron_frohlich_coupling": 0.603, "electron_polaron_binding_meV": 9.0, "electron_polaron_mass_m_e": 0.53, "hole_frohlich_coupling": 1.04, "hole_polaron_binding_meV": 16, "hole_polaron_mass_m_e": 1.5, "mean_longitudinal_polar_phonon_meV": 15}, "structure": {"cell": {"a": 6.347, "b": 3.969, "c": 14.923}, "sites": [["Cu", "4c", 0.2462, 0.25, 0.1716], ["Sb", "4c", 0.2749, 0.25, 0.9404], ["Se", "4c", 0.1213, 0.25, 0.3236], ["Se", "4c", 0.3756, 0.25, 0.5972]], "relaxed_in": "r²SCAN+rVV10", "starting_structure": "a calculated one from the Materials Project"}, "ground_state": {"method": "r²SCAN+rVV10", "program": "dft", "energy_above_hull_meV_per_atom": 0, "magnetic_order": "none"}, "notes_on_the_results": {"notes": ["ε∞ is 15.55 and ε₀ is 30.5, and 1/ε∞ − 1/ε₀, as a mean over directions, is 0.0276. The longitudinal polar modes that screen most lie between 7 and 26 meV. One mean stands for them only roughly.", "Electrons, at a point near k = (0.5, 0.45, 0.5): the conductivity mass is 0.48, and α uses ⟨√m⟩² = 0.48, over 2 bands. Summed over the polar modes, α is 0.60, and with a mean phonon of 15 meV the length √(ħ/2mω) is 23.1 Å. The polaron is bound by 9.0 meV, and its mass is 0.53. Another valley at a point near k = (0.16, 0, 0), 0.06 eV further from the gap, is left out.", "Holes, at the zone-boundary point k = (0, 0, 0.5): the conductivity mass is 1.2, and α uses ⟨√m⟩² = 1.3, over 2 bands. Summed over the polar modes, α is 1.04, and with a mean phonon of 15 meV the length √(ħ/2mω) is 14.0 Å. The polaron is bound by 15.6 meV, and its mass is 1.5. With the band's anisotropy, the coupling is taken to add to the polaron's mass as α = 1.25 would in a round band. By direction and band, the masses run from about 0.37 to 4.3 or more, so one mass stands for them only roughly.", "With so narrow a calculated gap, ε∞ and a light band's mass can be far off, and the polarons' values with them."]}, "run_times": {"this_property": ["r²SCAN+rVV10 finite-difference Γ-point phonons with their ground state (16 atoms, 72 k-points): 3.0 min on 16 vCPUs (AMD EPYC).", "r²SCAN DFPT permittivity and Born charges with their ground state (16 atoms, 72 k-points, 200-point k-mesh for the density and further k-points of its own for the field's response): 4.7 min on 16 vCPUs (AMD EPYC).", "r²SCAN+rVV10 single point with band energies, 4 runs (16 atoms, 72 k-points): from 11 s (bands at 8 k-points) to 20 s (bands at 98 k-points) on 16 vCPUs (AMD EPYC), summing to 60 s.", "Together these used 2.3 vCPU-hours."]}}